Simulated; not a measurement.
{"formula": "Co9Se8", "space_group": "Fm-3m", "property": "phonon-limited electrical resistivity", "method": {"name": "An attempt at harmonic phonons and their coupling to the electrons by linear response in r²SCAN, without spin–orbit coupling, and then at the Boltzmann equation, whose result our own script scales to the converged plasma energy", "program": "dft", "known_error": "In our tests it gave 0.35 to 1.6 times the measured resistivities of 37 compounds, and typically 0.85 times."}, "notes": ["The remaining notes are on the crystal's structure and ground state.", "r²SCAN can give a metal moments that are too large, or that the real one lacks, and can choose the wrong order.", "r²SCAN puts the magnetic metals Cr, Fe and Co too low in energy beside many of their compounds, so this crystal's energy above the hull may be too high."], "caution": "Some of these results are doubtful; see the notes after them.", "structure": {"cell": {"a": 10.42}, "sites": [["Co", "4a", 0, 0, 0], ["Co", "32f", 0.378, 0.378, 0.378], ["Se", "8c", 0.25, 0.25, 0.25], ["Se", "24e", 0.2358, 0, 0]], "relaxed_in": "r²SCAN", "starting_structure": "a calculated one from the Materials Project"}, "values": {"resistivity_300K_microohm_cm": null}, "ground_state": {"method": "r²SCAN", "program": "dft", "energy_above_hull_meV_per_atom": 88, "magnetic_order": "ferrimagnetic", "kind_of_order_is_decided_in_this_method": false}, "notes_on_the_results": {"notes": ["No value is given. The ground state has moments, which a run in PBEsol didn't keep, and this calculation is of the crystal without them.", "The run's numbers follow all the same. They may be far off.", "The DFT code relaxed the crystal again in r²SCAN, where its volume is 5.3% smaller. Linear response gave its harmonic phonons and their coupling to the electrons, on a mesh that stands for a supercell 14 Å wide. The electrons' smearing of 0.4 eV, with which the phonons were calculated, can hide a weak charge-density wave. For the sums over the Fermi surface, the phonons and their coupling were interpolated onto a much denser mesh.", "By the Boltzmann equation, phonons give a perfect crystal 39.1 μΩ cm at 300 K.", "Carriers, in r²SCAN: a plasma energy of 1.97 eV, 0.41 states per eV per atom at the Fermi level, and a root mean square speed of 0.24 × 10⁶ m/s. The density of states is averaged over much less than 0.1 eV, and a mean over that range differs from it.", "Scattering: λ = 0.13, and λ_tr = 0.13 with each collision counted by how much it turns the current. Half of λ_tr comes from phonons under 19.3 meV. The lifetime, by Drude's formula, is 32.2 fs.", "In μΩ cm, the resistivity is 1207 λ_tr over the square of the plasma energy in eV, times 0.93 for how fully 300 K excites the phonons, and times 1.04 for the rest: the current favours the states that scatter least, and the bands change within kT of the Fermi level. With only the temperature and the phonons' excitation changed, as in Ziman's formula, it rises by 0.379% per K at 300 K, and falls to 5.03 μΩ cm at 77 K, where that formula errs high. Half of the resistivity at 77 K comes from phonons under 16.4 meV.", "The mean free path, weighted by the current, is 8.32 nm. A square wire 8 nm wide along an edge of the cubic cell would have 65.6 μΩ cm, if its walls scatter every electron diffusely. Wires in other directions may differ: in our two tests on cubic metals, they gave up to 7% more in NiAl, and about twice as much in ReO₃.", "By Drude's formula, the resistivity is scaled from the plasma energy on the Fermi surface's mesh to the converged one. The mean free path isn't scaled, and its change with the mesh isn't given. With an eighth of the points on the mesh for the Fermi surface, the resistivity comes out within 1%, and the wire's differs by under 1%. The full mesh's density of states is within 3% of the converged one. The phonons' own mesh wasn't refined.", "The remaining notes are on the crystal's structure and ground state.", "The magnetic order is undecided, since the lowest states are too close to rank with confidence.", "In its magnetic order, a distortion strains the crystal by up to 0.5% and shifts atoms by up to 0.02 Å, which is averaged out in the structure that is given."]}, "run_times": {"this_property": ["r²SCAN single point, 2 runs (17 atoms): 9 s (3×3×3 k-mesh) and 21 s (7×7×7 k-mesh) on 4 vCPUs (Intel Xeon).", "r²SCAN relaxation (17 atoms, 5×5×5 k-mesh, 5 steps): 11 s on 16 vCPUs (Intel Xeon).", "r²SCAN DFPT electron–phonon coupling with its ground state, Boltzmann resistivity and Eliashberg equations (17 atoms, 4×4×4 k-mesh, 2×2×2 q-mesh, 12×12×12 fine k- and q-mesh): 9.7 min on 60 vCPUs (Intel Xeon).", "Together these used 9.8 vCPU-hours."]}}